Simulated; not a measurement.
{"material": "Hf0.5Zr0.5O2 with Al on 3.12% of the cation sites and Ta on 3.12% of the cation sites, stress-free", "series": ["Hf0.5Zr0.5O2 with 1 Al on cation sites and 1 X on cation sites, in a cell of 32 formula units, stress-free: the element X changes", "Fluorite oxides with 1 Al on cation sites and 1 Ta on cation sites, in a cell of 32 formula units, stress-free: the host changes", "Hf0.5Zr0.5O2 with 1 X on cation sites and 1 Ta on cation sites, in a cell of 32 formula units, stress-free: the element X changes", "Hf0.5Zr0.5O2 with n Al on cation sites and n Ta on cation sites, in a cell of 32 formula units, stress-free: the number n changes"], "method": "Plane-wave PAW DFT in our DFT code, with static nuclei, in a neutral periodic cell of 32 formula units, Hf15Zr15AlTaO64. Structures were searched with the learned potential PET-MAD, which also proposed the steps, and relaxed on r²SCAN+rVV10's forces at the k-point (¼, ¼, ¼). Values in r²SCAN, PBEsol and LDA are each relaxed again in that functional, on its own lattice, and HSE06's are single points on the r²SCAN+rVV10 structures. Energies, gaps and charges are taken on four k-points that include Γ, after a search for lower electronic states, which also tries spin in the main method, and in the others if the gap is narrow. A gap is between the last filled and the first empty level there, a defect's included. The smooth cutoff is centred at 570 eV, or 510 eV in HSE06. The cell's edges are free and its angles held, but for the monoclinic phase's own. The polar phase's long axis is a, its polar and spacer layers alternate along b, and its polar axis is c. Space groups are those of the pure oxides. Each phase was tested for a plateau by relaxing its atoms further, towards 0.001 eV/Å, and then its cell if they moved, and any fall of over 0.5 meV per formula unit was kept. The cations are in one fixed quasi-random arrangement. Coordinations are Hoppe's effective ones, with their weighted bond lengths. The search for the tetragonal phase leans against forms in which Hf and Zr lose their eighth bond, and of two searches for a sevenfold phase, one that keeps it whole is preferred to one that half collapses. Two cells' levels are lined up by the mean electrostatic potential at their O atoms. There is no vibrational, surface or interface energy.", "known_errors": ["The checks against measurements give mean differences, for r²SCAN+rVV10 unless another method is named. Our marks were set beforehand. A value's is in brackets, and changes between compositions or stresses have to be within 50% of their size, with 80% going the right way.", "The polar phase's lattice constants, against measured ones of HfO2 with Ce, Y or Zr and of ZrO2: 0.6% off on 16 values (mark 1%). This met our marks.", "The HSE06 gap, against a film of Hf0.5Zr0.5O2: 6% too high on 1 value (mark 10%). This met our marks.", "The tetragonal phase's energy over the monoclinic's at 0 K, against the heats of that change in hot HfO2 and ZrO2: 28% too high on 2 values (mark 30%); the change is 98% off. This missed our marks.", "Whether the dopants with which one lab found a high remanent polarisation (Y, La, Sr, Ba, Nd, Sm and Er) favour polar over monoclinic HfO2, at 6.25%, more than those with a low one (Al, Ga, In, Mg, Co and Ni): 42 of 42 pairs go the right way. This met our marks. The order within either group wasn't tested.", "Which way HfO2's phases move with more Y, Sr, Ba, Mg or Ce, against experiment: 5 of 6 go the right way. This met our marks. The wrong one is Mg's.", "Other dopants weren't checked, nor the effects of vacancies or strain.", "VASP's r²SCAN+rVV10 differs by 6% on 23 energies (of 36 meV per formula unit on average).", "In undoped crystals, on 33 energies (of 47 meV per formula unit on average), the differences from the RPA are 6% for r²SCAN+rVV10, 33% for r²SCAN, 13% for PBEsol, 35% for LDA and 50% for HSE06.", "A doped cell's stress-free phases are searched twice, the second time harder. So a lower form may remain.", "Another quasi-random arrangement of the dopants changed 84 energies between phases by 24% on average, and 28 meV per formula unit at most."], "doubts": ["Some of these results are doubtful; see the notes after them."], "energy_over_the_polar_phase_meV_per_formula_unit": {"monoclinic (P2₁/c)": {"r²SCAN+rVV10": -40.8, "r²SCAN": -56.9, "PBEsol": -57.9, "LDA": -46.3, "HSE06": -67.7, "methods_agree_on_the_sign": "yes"}, "antipolar orthorhombic (Pbca)": {"r²SCAN+rVV10": -10.8, "r²SCAN": -5.6, "PBEsol": -8.9, "LDA": -11.9, "HSE06": -3.0, "methods_agree_on_the_sign": "yes"}, "tetragonal (P4₂/nmc)": {"r²SCAN+rVV10": 35.0, "r²SCAN": 35.2, "PBEsol": 34.8, "LDA": 26.4, "HSE06": 34.2, "methods_agree_on_the_sign": "yes"}, "non-polar orthorhombic (Pbcn)": {"r²SCAN+rVV10": 60.6, "r²SCAN": 22.2, "PBEsol": 60.9, "HSE06": -0.9, "methods_agree_on_the_sign": "too close to tell among these, but there is no value in LDA"}}, "lowest_of_these": {"r²SCAN+rVV10": "monoclinic", "r²SCAN": "monoclinic", "PBEsol": "monoclinic", "LDA": "monoclinic", "HSE06": "monoclinic"}, "r²SCAN+rVV10_over_the_polar_phase_in_two_other_quasi_random_arrangements_searched_once_meV_per_formula_unit": [{"monoclinic": -41.9, "antipolar": -12.3, "tetragonal": 38.3, "Pbcn": 62.0}, {"monoclinic": -40.6, "antipolar": -7.4, "tetragonal": 33.7, "Pbcn": 63.5}], "changes": {"from": "Hf0.5Zr0.5O2, stress-free", "the monoclinic (P2₁/c) phase's energy over the polar phase's, in meV per formula unit": {"r²SCAN+rVV10": -1.9, "r²SCAN": -1.2, "PBEsol": -1.5, "LDA": -2.1, "HSE06": -2.1, "methods_agree_on_the_sign": "too close to tell"}, "the antipolar orthorhombic (Pbca) phase's energy over the polar phase's, in meV per formula unit": {"r²SCAN+rVV10": 6.0, "r²SCAN": 7.4, "PBEsol": 5.1, "LDA": 4.0, "HSE06": 7.5, "methods_agree_on_the_sign": "yes"}, "the tetragonal (P4₂/nmc) phase's energy over the polar phase's, in meV per formula unit": {"r²SCAN+rVV10": -18.9, "r²SCAN": -21.2, "PBEsol": -15.7, "LDA": -12.8, "HSE06": -20.0, "methods_agree_on_the_sign": "yes"}, "the non-polar orthorhombic (Pbcn) phase's energy over the polar phase's, in meV per formula unit": {"r²SCAN+rVV10": -27.7, "r²SCAN": -24.3, "PBEsol": -24.6, "HSE06": -20.4, "methods_agree_on_the_sign": "yes among these, but there is no value in LDA"}, "the polar phase's gap, in eV": {"r²SCAN+rVV10": -0.46, "r²SCAN": -0.45, "PBEsol": -0.39, "LDA": -0.43, "HSE06": -0.46, "methods_agree_on_the_sign": "yes"}, "the polar phase's last filled and first empty levels, in eV": {"HSE06": [0.1, -0.36]}}, "phases": {"polar orthorhombic (Pca2₁)": {"search": "PET-MAD relaxed 51 starts, of which 51 kept this phase, and r²SCAN+rVV10 refined 2.", "r²SCAN+rVV10": {"a_b_c_A": [5.248, 5.022, 5.051], "volume_per_cation_site_A3": 33.28, "by_element": {"Al": {"coordination": 5.6, "bond_A": 1.969, "bader_charge_e": 2.6}, "Hf": {"coordination": 6.7, "bond_A": 2.128, "bader_charge_e": 2.73}, "Zr": {"coordination": 6.7, "bond_A": 2.142, "bader_charge_e": 2.69}, "Ta": {"coordination": 6.5, "bond_A": 2.042, "bader_charge_e": 3.04}, "O": {"coordination": 3.4, "bond_A": 2.125, "bader_charge_e": -1.36}}, "mean_anion_shifts_from_fluorite_A": {"tetragonal_along_a": 0.364, "polar_along_c": 0.273, "antipolar_along_c": 0.282}, "rms_shift_from_the_pure_phase_A": 0.08}, "r²SCAN": {"a_b_c_A": [5.268, 5.032, 5.066]}, "PBEsol": {"a_b_c_A": [5.24, 5.017, 5.045]}, "LDA": {"a_b_c_A": [5.193, 4.979, 5.002]}, "gap_eV": {"r²SCAN+rVV10": 4.12, "r²SCAN": 4.13, "PBEsol": 3.64, "LDA": 3.62, "HSE06": 5.26}}, "monoclinic (P2₁/c)": {"search": "PET-MAD relaxed 51 starts, of which 51 kept this phase, and r²SCAN+rVV10 refined 2.", "r²SCAN+rVV10": {"a_b_c_A": [5.278, 5.096, 5.178], "angles_deg": [90.0, 90.0, 99.0], "volume_per_cation_site_A3": 34.39, "by_element": {"Al": {"coordination": 5.6, "bond_A": 1.966, "bader_charge_e": 2.6}, "Hf": {"coordination": 6.7, "bond_A": 2.127, "bader_charge_e": 2.72}, "Zr": {"coordination": 6.7, "bond_A": 2.134, "bader_charge_e": 2.68}, "Ta": {"coordination": 6.5, "bond_A": 2.039, "bader_charge_e": 3.04}, "O": {"coordination": 3.4, "bond_A": 2.123, "bader_charge_e": -1.35}}}, "r²SCAN": {"a_b_c_A": [5.312, 5.118, 5.174], "angles_deg": [90.0, 90.0, 99.2]}, "PBEsol": {"a_b_c_A": [5.284, 5.099, 5.165], "angles_deg": [90.0, 90.0, 99.4]}, "LDA": {"a_b_c_A": [5.224, 5.051, 5.137], "angles_deg": [90.0, 90.0, 99.3]}, "gap_eV": {"r²SCAN+rVV10": 4.07, "r²SCAN": 4.07, "PBEsol": 3.55, "LDA": 3.55, "HSE06": 5.18}, "last_filled_and_first_empty_levels'_shifts_from_the_polar_phase_eV": {"HSE06": [0.0, -0.08]}}, "antipolar orthorhombic (Pbca)": {"search": "PET-MAD relaxed 51 starts, of which 51 kept this phase, and r²SCAN+rVV10 refined 2.", "r²SCAN+rVV10": {"a_b_c_A": [5.219, 4.999, 5.052], "volume_per_cation_site_A3": 32.96, "by_element": {"Al": {"coordination": 5.6, "bond_A": 1.983, "bader_charge_e": 2.6}, "Hf": {"coordination": 6.8, "bond_A": 2.134, "bader_charge_e": 2.73}, "Zr": {"coordination": 6.8, "bond_A": 2.145, "bader_charge_e": 2.69}, "Ta": {"coordination": 6.7, "bond_A": 2.047, "bader_charge_e": 3.04}, "O": {"coordination": 3.4, "bond_A": 2.129, "bader_charge_e": -1.36}}}, "r²SCAN": {"a_b_c_A": [5.229, 5.013, 5.067]}, "PBEsol": {"a_b_c_A": [5.214, 4.994, 5.046]}, "LDA": {"a_b_c_A": [5.175, 4.955, 5.003]}, "gap_eV": {"r²SCAN+rVV10": 4.13, "r²SCAN": 4.12, "PBEsol": 3.63, "LDA": 3.62, "HSE06": 5.26}, "last_filled_and_first_empty_levels'_shifts_from_the_polar_phase_eV": {"HSE06": [-0.09, -0.1]}}, "tetragonal (P4₂/nmc)": {"search": "PET-MAD relaxed 51 starts, of which 51 kept this phase, and r²SCAN+rVV10 refined 4.", "r²SCAN+rVV10": {"a_b_c_A": [5.197, 5.057, 5.055], "volume_per_cation_site_A3": 33.21, "by_element": {"Al": {"coordination": 4.0, "bond_A": 1.825, "bader_charge_e": 2.58}, "Hf": {"coordination": 6.4, "bond_A": 2.128, "bader_charge_e": 2.74}, "Zr": {"coordination": 6.5, "bond_A": 2.142, "bader_charge_e": 2.7}, "Ta": {"coordination": 5.9, "bond_A": 2.015, "bader_charge_e": 3.04}, "O": {"coordination": 3.1, "bond_A": 2.116, "bader_charge_e": -1.36}}, "rms_shift_from_the_pure_phase_A": 0.16, "share_of_Hf_and_Zr_with_eight_bonds_of_those_that_vacancies_allow": 0.9}, "r²SCAN": {"a_b_c_A": [5.223, 5.075, 5.069]}, "PBEsol": {"a_b_c_A": [5.181, 5.051, 5.05]}, "LDA": {"a_b_c_A": [5.107, 5.006, 5.009]}, "gap_eV": {"r²SCAN+rVV10": 4.44, "r²SCAN": 4.37, "PBEsol": 3.95, "LDA": 3.79, "HSE06": 5.6}, "last_filled_and_first_empty_levels'_shifts_from_the_polar_phase_eV": {"HSE06": [-0.18, 0.16]}}, "non-polar orthorhombic (Pbcn)": {"search": "PET-MAD relaxed 51 starts, of which 51 kept this phase, and r²SCAN+rVV10 refined 2.", "r²SCAN+rVV10": {"a_b_c_A": [5.659, 4.934, 5.179], "volume_per_cation_site_A3": 36.15, "by_element": {"Al": {"coordination": 5.9, "bond_A": 1.954, "bader_charge_e": 2.6}, "Hf": {"coordination": 5.8, "bond_A": 2.078, "bader_charge_e": 2.73}, "Zr": {"coordination": 5.8, "bond_A": 2.095, "bader_charge_e": 2.7}, "Ta": {"coordination": 5.8, "bond_A": 1.983, "bader_charge_e": 3.06}, "O": {"coordination": 2.9, "bond_A": 2.077, "bader_charge_e": -1.36}}}, "r²SCAN": {"a_b_c_A": [5.708, 4.925, 5.206]}, "PBEsol": {"a_b_c_A": [5.671, 4.925, 5.178]}, "gap_eV": {"r²SCAN+rVV10": 4.64, "r²SCAN": 4.63, "PBEsol": 4.15, "HSE06": 5.78}, "last_filled_and_first_empty_levels'_shifts_from_the_polar_phase_eV": {"HSE06": [-0.35, 0.17]}}}, "r²SCAN+rVV10_structure_of_the_polar_phase": {"cell_A": [[10.497, 0.0, 0.0], [0.0, 10.043, 0.0], [0.0, 0.0, 10.102]], "fractional_positions": {"Al": "0.0291 0.9960 0.0157", "Hf": "0.0169 0.0108 0.4972; 0.9818 0.2367 0.7513; 0.0133 0.5074 0.5026; 0.9844 0.7429 0.2526; 0.2663 0.2408 0.4997; 0.2646 0.7410 0.5011; 0.4868 0.2427 0.2516; 0.4817 0.2428 0.7494; 0.5165 0.5091 0.9980; 0.5174 0.5068 0.5010; 0.4848 0.7398 0.2489; 0.7309 0.0120 0.7484; 0.7656 0.2395 0.9966; 0.7686 0.2417 0.4971; 0.7689 0.7498 0.0009", "Zr": "0.9852 0.2355 0.2422; 0.0138 0.5091 0.9994; 0.9829 0.7502 0.7558; 0.2355 0.0072 0.2492; 0.2279 0.0083 0.7534; 0.2594 0.2394 0.9975; 0.2327 0.5088 0.7487; 0.2649 0.7433 0.9989; 0.5127 0.0099 0.0001; 0.5153 0.0091 0.4982; 0.4845 0.7413 0.7486; 0.7368 0.0089 0.2448; 0.7352 0.5083 0.2486; 0.7363 0.5091 0.7506; 0.7658 0.7433 0.5007", "Ta": "0.2332 0.5083 0.2508", "O": "0.1348 0.1394 0.1251; 0.1186 0.1460 0.3753; 0.1325 0.1468 0.6260; 0.1026 0.1354 0.8812; 0.0726 0.4116 0.1837; 0.1868 0.4131 0.4236; 0.0659 0.4085 0.6778; 0.1808 0.4086 0.9285; 0.1406 0.6386 0.1316; 0.1166 0.6411 0.3743; 0.1334 0.6451 0.6250; 0.1149 0.6457 0.8784; 0.0672 0.9067 0.1771; 0.1836 0.9090 0.4294; 0.0643 0.9119 0.6747; 0.1784 0.9114 0.9364; 0.3844 0.1133 0.1263; 0.3672 0.1066 0.3748; 0.3820 0.1071 0.6247; 0.3602 0.1083 0.8748; 0.3130 0.3490 0.1876; 0.4345 0.3388 0.4317; 0.3152 0.3410 0.6777; 0.4300 0.3420 0.9303; 0.3811 0.5997 0.1281; 0.3604 0.6017 0.3710; 0.3838 0.6061 0.6216; 0.3663 0.6056 0.8752; 0.3195 0.8393 0.1796; 0.4335 0.8361 0.4303; 0.3120 0.8387 0.6815; 0.4310 0.8413 0.9294; 0.6354 0.1459 0.1241; 0.6182 0.1466 0.3729; 0.6329 0.1480 0.6236; 0.6075 0.1449 0.8747; 0.5663 0.4099 0.1787; 0.6830 0.4096 0.4291; 0.5650 0.4114 0.6808; 0.6819 0.4100 0.9298; 0.6334 0.6462 0.1239; 0.6136 0.6432 0.3747; 0.6342 0.6433 0.6243; 0.6159 0.6467 0.8757; 0.5654 0.9104 0.1816; 0.6848 0.9127 0.4303; 0.5629 0.9117 0.6793; 0.6813 0.9132 0.9302; 0.8929 0.0978 0.1081; 0.8692 0.1058 0.3678; 0.8831 0.1048 0.6179; 0.8491 0.1232 0.8593; 0.8199 0.3381 0.1770; 0.9347 0.3401 0.4268; 0.8174 0.3433 0.6730; 0.9311 0.3459 0.9264; 0.8869 0.6076 0.1272; 0.8660 0.6055 0.3773; 0.8859 0.6090 0.6276; 0.8649 0.6139 0.8785; 0.8147 0.8357 0.1852; 0.9351 0.8411 0.4294; 0.8137 0.8419 0.6824; 0.9345 0.8570 0.9363"}}, "notes_on_the_results": {"doubts": ["In LDA, the Pbcn phase relaxed to a structure nearer to the tetragonal phase. It ended 0.10 Å rms from the pure tetragonal phase, with 0 atoms over 0.7 Å from its sites, and 6% of the way to the polar phase."]}, "run_times": ["one phase's search with PET-MAD, and its r²SCAN+rVV10 relaxations in our DFT code, 20 runs (96 atoms): 105 to 648 s each on 8 vCPUs (AMD EPYC, Intel Xeon).", "tighter r²SCAN+rVV10 relaxations of the phases in our DFT code, 15 runs (96 atoms): 107 to 547 s each on 8 vCPUs (Intel Xeon).", "r²SCAN+rVV10 single points in our DFT code, with a search for lower electronic states and Bader charges (96 atoms): 3,167 s on 16 vCPUs (Intel Xeon).", "the phases, bands and saddle relaxed again in r²SCAN, in our DFT code, with steps from PET-MAD (96 atoms): 1,775 s on 8 vCPUs (AMD EPYC).", "tighter r²SCAN relaxations of the phases in our DFT code (96 atoms): 644 s on 8 vCPUs (Intel Xeon).", "r²SCAN single points in our DFT code, with a search for lower electronic states (96 atoms): 561 s on 16 vCPUs (Intel Xeon 6975P-C).", "the phases, bands and saddle relaxed again in PBEsol, in our DFT code, with steps from PET-MAD (96 atoms): 1,076 s on 8 vCPUs (AMD EPYC).", "tighter PBEsol relaxations of the phases in our DFT code (96 atoms): 278 s on 8 vCPUs (Intel Xeon).", "PBEsol single points in our DFT code, with a search for lower electronic states (96 atoms): 201 s on 16 vCPUs (Intel Xeon 6975P-C).", "the phases, bands and saddle relaxed again in LDA, in our DFT code, with steps from PET-MAD (96 atoms): 1,804 s on 8 vCPUs (AMD EPYC).", "tighter LDA relaxations of the phases in our DFT code (96 atoms): 150 s on 8 vCPUs (AMD EPYC).", "LDA single points in our DFT code, with a search for lower electronic states (96 atoms): 107 s on 16 vCPUs (Intel Xeon 6975P-C).", "HSE06 single points in our DFT code, with a search for lower electronic states, 2 runs (96 atoms): 80 to 81 s each on one H100.", "r²SCAN+rVV10 single points in our DFT code, with a search for lower electronic states, 3 runs (96 atoms): 90 to 1,088 s each on 16 vCPUs (AMD EPYC, Intel Xeon)."]}